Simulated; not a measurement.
{"material": "amorphous Nb₃₀Ti₂₇Ta₂₆La₁₇ oxide", "family": "optical oxide films and glasses", "design": {"base": "Ti", "second": "Ta", "second_percent": 26, "third": "La", "third_percent": 17, "fourth": "Nb", "fourth_percent": 30}, "nominal_atomic_percent": {"La": 5.32, "Nb": 9.39, "O": 68.7, "Ta": 8.14, "Ti": 8.45}, "method": "One cell of this glass, which learned potentials quenched from the melt and DFT then relaxed. One cell's values scatter about the glass's. Springs kept the hot anions from pairing. So fast a quench leaves more disorder than a real glass has, and the composition may really crystallise or unmix. VASP then calculated the cells in r²SCAN+rVV10 at one k-point, without spin. A cell counts as relaxed if no force is over 0.15 eV/Å. A learned potential proposes how the ions follow a strain or a field, and directions in which it slides are pinned. That can leave one cell's modulus a fifth too high. The moduli are Voigt's averages, an upper bound. Neighbours are counted within 1.32 times the cation's usual distance to its three nearest anions, and their means are over the cations. The mean bond length averages each kind of bond's median. The formation energy is from the elements' crystals and molecules, whose runs had their own cutoff and k-meshes, with no correction. The electrons' responses are plain r²SCAN's. The spectrum is of independent electrons on a finer mesh, with the empty bands raised by HSE06's shift. Tauc's line is fitted where α is 30,000 to 200,000 per cm, and no gap is given where it ends well below the cells' lowest transitions. The index is at 633 nm, from ε∞ in a finite field, with that spectrum's dispersion.", "check_against_measurements": {"summary": "Against measurements on dense films and bulk glasses of oxides and oxynitrides, this method's mean error, and its root-mean-square error in a change, were: density 1% low and 5% (45 cases); Young's modulus 18% low and 21% (29 cases); index 1% high and 3% (34 cases); dielectric constant κ 3% low and 37% (76 cases); Tauc gap 13% low and 23% (31 cases, and 1 with no value). Over amorphous materials of all sorts, they were 1% high and 2% for 50 bond lengths, and 1% high and 13% for 53 coordination numbers. No formation energy or thermal conductivity was compared.", "properties": {"density": {"bar": "met", "least_change_taken_as_resolved": "12%"}, "Young's modulus": {"bar": "missed, with an error in a change of 21% (23% among films), against a bar of 11% and 64% for predicting no change", "least_change_taken_as_resolved": "26%"}, "refractive index": {"bar": "missed, with an error in a change of 4.1% among films, against a bar of 3.5% and 19% for predicting no change", "least_change_taken_as_resolved": "7%"}, "dielectric constant κ": {"bar": "missed, with an error in a change of 37% (45% among films), against a bar of 15% and 90% for predicting no change", "least_change_taken_as_resolved": "57%"}, "Tauc gap": {"bar": "missed, with an error in a change of 23%, against a bar of 9% and 39% for predicting no change", "least_change_taken_as_resolved": "26%"}, "mean bond length": {"bar": "missed, with an error in a change of 2.7% among films, against a bar of 2% and 22% for predicting no change", "least_change_taken_as_resolved": "4%"}, "mean coordination number": {"bar": "missed, with an error in a change of 13% (15% among films), against a bar of 10% and 69% for predicting no change", "least_change_taken_as_resolved": "17%"}}}, "atoms_in_the_cell": {"La": 5, "Nb": 9, "O": 68, "Ta": 8, "Ti": 9}, "density_g_per_cm3": 5.559, "youngs_modulus_gpa": 95.133, "mean_coordination": 5.968, "mean_bond_length_angstrom": 2.065, "formation_energy_ev_per_atom": -3.183, "static_dielectric_constant": 26.722, "refractive_index": 2.205, "tauc_gap_ev": 4.205, "bulk_modulus_gpa": 76.429, "shear_modulus_gpa": 36.801, "electronic_dielectric_constant": 4.631, "hse06_gap_between_levels_at_gamma_ev": 4.029, "failures": [], "structure_from_the_learned_potential": {"cubic_cell_side_angstrom": 11.09, "positions_angstrom": {"La": [[1.99, 6.506, 0.946], [2.179, 10.058, 2.765], [6.762, 6.113, 0.676], [10.084, 3.792, 0.216], [8.0, 5.944, 8.21]], "Nb": [[1.362, 1.3, 8.561], [0.56, 9.593, 10.855], [8.042, 4.955, 3.951], [2.295, 7.202, 8.432], [8.497, 1.925, 3.084], [7.942, 9.237, 10.587], [9.867, 7.345, 2.164], [10.265, 0.644, 5.311], [0.044, 5.448, 6.316]], "O": [[9.005, 1.561, 1.292], [9.824, 6.969, 6.792], [6.719, 5.292, 5.314], [5.031, 3.23, 4.48], [3.39, 6.836, 6.71], [10.409, 2.181, 4.055], [4.252, 0.127, 3.181], [6.3, 4.711, 2.618], [3.705, 1.249, 5.712], [4.988, 4.462, 7.065], [4.463, 11.068, 9.358], [10.736, 5.769, 1.798], [1.272, 7.731, 9.972], [0.752, 0.866, 6.829], [2.633, 1.539, 11.014], [2.863, 9.06, 0.49], [2.173, 1.937, 3.821], [4.806, 11.0, 0.714], [2.464, 7.663, 2.968], [7.959, 8.787, 5.704], [9.592, 5.243, 4.858], [7.757, 3.019, 4.666], [2.603, 9.162, 5.064], [10.463, 9.876, 6.274], [4.264, 5.775, 1.433], [8.82, 3.757, 2.51], [10.111, 8.159, 3.863], [3.959, 2.833, 2.145], [4.08, 3.492, 10.715], [1.331, 8.504, 7.366], [0.852, 4.009, 5.335], [2.152, 4.492, 2.661], [2.877, 10.726, 7.43], [7.406, 10.544, 1.119], [6.033, 1.661, 6.511], [5.231, 2.244, 8.855], [8.562, 7.959, 0.892], [1.19, 10.706, 9.436], [7.571, 3.595, 7.484], [5.885, 8.524, 11.087], [8.561, 5.313, 10.52], [6.008, 5.261, 9.571], [9.835, 9.705, 10.449], [0.782, 10.809, 1.059], [6.129, 7.361, 6.881], [6.688, 1.359, 2.928], [0.034, 2.415, 9.076], [6.314, 9.734, 3.793], [3.78, 8.352, 9.088], [1.463, 4.355, 11.032], [4.844, 7.755, 4.787], [3.29, 5.628, 9.189], [5.379, 10.26, 6.704], [8.861, 0.242, 4.19], [0.231, 8.283, 1.316], [7.771, 8.003, 9.292], [9.965, 4.393, 7.62], [2.955, 2.179, 8.169], [7.484, 10.882, 9.714], [1.06, 6.672, 5.2], [1.101, 5.788, 7.794], [3.85, 5.593, 4.427], [0.787, 10.904, 4.565], [0.626, 2.672, 1.716], [8.148, 6.469, 2.814], [6.298, 2.01, 0.241], [9.357, 1.512, 6.748], [8.649, 2.338, 9.783]], "Ta": [[4.352, 9.431, 10.516], [4.568, 1.547, 10.621], [4.506, 0.869, 7.388], [4.584, 4.29, 9.006], [1.542, 10.053, 6.331], [6.068, 8.968, 5.567], [4.453, 4.58, 2.877], [0.98, 3.258, 3.566]], "Ti": [[9.667, 8.353, 5.636], [4.986, 6.202, 6.068], [4.037, 1.739, 3.992], [9.153, 2.792, 8.018], [6.4, 3.318, 5.983], [2.741, 7.237, 4.67], [6.053, 10.838, 2.365], [7.81, 1.139, 10.935], [2.3, 3.125, 0.881]]}}, "structure_relaxed_by_dft": {"cubic_cell_side_angstrom": 11.034, "positions_angstrom": {"La": [[1.98, 6.469, 0.93], [2.064, 9.995, 2.753], [6.683, 6.155, 0.643], [10.028, 3.827, 0.229], [7.988, 5.971, 8.204]], "Nb": [[1.442, 1.381, 8.584], [0.586, 9.539, 10.734], [8.008, 4.92, 3.878], [2.298, 7.154, 8.369], [8.444, 1.861, 3.112], [7.919, 9.216, 10.563], [9.842, 7.345, 2.185], [10.221, 0.652, 5.359], [0.061, 5.412, 6.261]], "O": [[8.962, 1.508, 1.313], [9.807, 6.951, 6.784], [6.646, 5.244, 5.23], [4.964, 3.179, 4.41], [3.367, 6.771, 6.653], [10.365, 2.15, 4.04], [4.207, 0.005, 3.162], [6.272, 4.65, 2.556], [3.694, 1.111, 5.647], [4.935, 4.418, 6.984], [4.518, 11.024, 9.33], [10.698, 5.747, 1.838], [1.248, 7.654, 9.909], [0.78, 0.933, 6.825], [2.54, 1.55, 10.717], [2.749, 9.075, 0.443], [2.17, 1.867, 3.774], [4.717, 10.988, 0.725], [2.46, 7.645, 2.942], [7.957, 8.786, 5.764], [9.521, 5.212, 4.863], [7.699, 2.974, 4.623], [2.612, 9.134, 5.071], [10.44, 9.865, 6.324], [4.232, 5.729, 1.391], [8.816, 3.718, 2.506], [10.09, 8.171, 3.876], [3.937, 2.724, 2.024], [4.037, 3.49, 10.644], [1.349, 8.482, 7.338], [0.871, 3.967, 5.289], [2.172, 4.417, 2.609], [2.874, 10.729, 7.503], [7.354, 10.48, 1.08], [6.0, 1.653, 6.457], [5.264, 2.23, 8.844], [8.532, 7.974, 0.93], [1.098, 10.664, 9.309], [7.514, 3.617, 7.426], [5.756, 8.501, 0.181], [8.54, 5.36, 10.466], [5.982, 5.208, 9.502], [9.795, 9.512, 10.276], [0.713, 10.775, 0.999], [6.116, 7.299, 6.831], [6.626, 1.271, 2.934], [0.075, 2.457, 9.046], [6.347, 9.625, 3.778], [3.78, 8.294, 9.05], [1.419, 4.339, 10.956], [4.83, 7.718, 4.752], [3.267, 5.597, 9.155], [5.367, 10.189, 6.72], [8.813, 0.226, 4.212], [0.236, 8.27, 1.322], [7.487, 7.91, 9.388], [9.923, 4.382, 7.597], [3.02, 2.271, 8.024], [7.513, 10.869, 9.644], [1.06, 6.647, 5.163], [1.108, 5.729, 7.749], [3.843, 5.569, 4.346], [0.789, 10.862, 4.588], [0.626, 2.611, 1.676], [8.104, 6.468, 2.813], [6.293, 2.044, 0.276], [9.294, 1.512, 6.766], [8.607, 2.408, 9.764]], "Ta": [[4.303, 9.396, 10.48], [4.573, 1.571, 10.602], [4.507, 0.868, 7.384], [4.547, 4.25, 8.923], [1.563, 10.062, 6.345], [6.062, 8.914, 5.579], [4.416, 4.493, 2.817], [0.98, 3.201, 3.531]], "Ti": [[9.657, 8.343, 5.654], [4.974, 6.147, 5.981], [4.03, 1.637, 3.966], [9.087, 2.82, 7.998], [6.353, 3.316, 5.943], [2.745, 7.233, 4.65], [5.992, 10.705, 2.365], [7.79, 1.166, 10.884], [2.248, 3.068, 0.804]]}}, "run_times": ["melt and quench on the learned potential PET-MAD-S 1.6 (with VASP's single points, to correct its pressure), 6 runs (96 to 102 atoms): 8,711 to 10,808 s each on 4 vCPUs (AMD EPYC).", "r²SCAN+rVV10 relaxation in VASP, 6 runs (96 to 102 atoms): 891 to 2,212 s each on 16 vCPUs (AMD EPYC, Intel Xeon).", "r²SCAN response to a field in VASP, 4 runs (96 to 102 atoms): 3,195 to 4,501 s each on 16 vCPUs (AMD EPYC, Intel Xeon).", "r²SCAN+rVV10 force constants in VASP, 4 runs (96 to 102 atoms): 849 to 1,607 s each on 16 vCPUs (AMD EPYC).", "r²SCAN+rVV10 elastic constants in VASP, 6 runs (96 to 102 atoms): 1,166 to 1,821 s each on 16 vCPUs (AMD EPYC, Intel Xeon).", "HSE06 levels in VASP, 4 runs (96 to 102 atoms): 169 to 472 s each on 16 vCPUs (AMD EPYC, Intel Xeon).", "r²SCAN optical spectrum in VASP, 4 runs (96 to 102 atoms): 1,141 to 1,254 s each on 16 vCPUs (AMD EPYC, Intel Xeon).", "r²SCAN response to a field in VASP (again, by damped steps, as the Born charges had missed their sum rule) (99 atoms): 7,347 s on 16 vCPUs (AMD EPYC)."]}